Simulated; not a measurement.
{"formula": "Y3Au3Bi4", "space_group": "I-43d", "property": "piezoelectric response", "method": {"name": "r²SCAN+rVV10, from the Berry phases and stresses of strained cells, the Born charges and the vibrations at Γ, at 0 K, with the response to a field in r²SCAN", "program": "dft", "known_error": "In our tests of r²SCAN on three crystals like wurtzite, d₃₃ was 2 to 20% from the measured one, and a soft crystal's coefficients, or those whose electrons' and atoms' parts largely cancel, can be much further off."}, "notes": ["The coefficients are the independent ones of one domain, in Voigt's notation, with x along a and y in the plane of a and b. e is for a held strain, and d for a free crystal. Both change sign in the inverted crystal.", "The values leave out spin–orbit coupling.", "The remaining notes are on the crystal's structure and ground state.", "Without spin–orbit coupling, the gap in r²SCAN+rVV10 of a compound of Pb, Bi or Po can be far wider than the real one, as it is in PbTe and Bi₂Te₃.", "With spin–orbit coupling a gap in r²SCAN+rVV10 is usually too narrow, so it needn't be nearer the real one than the gap without."], "caution": "Some of these results are doubtful; see the notes after them.", "values": {"largest_longitudinal_e_C_per_m2": 0.9, "largest_longitudinal_d_pC_per_N": 11.1, "largest_shear_d_pC_per_N": 19.2, "size_of_hydrostatic_d_pC_per_N": 0.0, "largest_longitudinal_g_mV_m_per_N": 31.8, "largest_thickness_coupling_k2_percent": 1.8, "largest_shear_thickness_coupling_k2_percent": 4.3, "largest_clamped_film_e31f_C_per_m2": 0.88, "largest_harvesting_figure_GPa": 2.3, "e_C_per_m2": {"e14": -0.78}, "d_pC_per_N": {"d14": -19.2}, "elastic_constants_GPa": {"C11": 130, "C12": 56.4, "C44": 40.7}}, "structure": {"cell": {"a": 10.061}, "sites": [["Y", "12a", 0.375, 0, 0.25], ["Au", "12b", 0.875, 0, 0.25], ["Bi", "16c", 0.0904, 0.0904, 0.0904]], "relaxed_in": "r²SCAN+rVV10", "starting_structure": "a calculated one from the Alexandria database"}, "ground_state": {"method": "r²SCAN+rVV10", "program": "dft", "energy_above_hull_meV_per_atom": 0, "magnetic_order": "none"}, "notes_on_the_results": {"notes": ["The longitudinal e is largest in size along [111], at −0.90 C/m². Of that, −0.34 comes from the electrons with the atoms held, and −0.56 from the atoms' shifts.", "A plate's most nearly longitudinal thickness vibration has a coupling k² of up to 1.8%, with the plate's normal along [111]. Along it, the static permittivity with the cell held is 37.7, and the stiffness against stretching is 135 GPa. A shear thickness vibration's k² is up to 4.3%, with the normal along [110]. Its motion is along (x, y, z) = (0.00, 0.00, 1.00), with an e of 0.78 C/m² in size and a stiffness at zero field of 40.7 GPa. The static permittivity along that normal is 37.7.", "In a film that its substrate holds in the plane, the transverse coefficient e₃₁,f, which is the charge on its faces for a stretch in the plane, is up to 0.88 C/m² in size, with the film's normal along (x, y, z) = (0.46, 0.46, 0.76). With that normal, e₃₁,f is +0.88 C/m² for a stretch along (x, y, z) = (0.71, −0.71, 0.00), against +0.46 for one across that. Of the +0.88, +0.33 comes from the electrons with the atoms held, and +0.55 from the atoms' shifts. The harvesting figure e₃₁,f²/ε is up to 2.3 GPa, with the normal along (x, y, z) = (0.46, 0.46, 0.76), where the film's relative permittivity is 38.6.", "In size, the largest longitudinal d is 11.1 pC/N, along [111]. The largest voltage coefficient g of a plate with electrodes on its faces, which is d over the free crystal's permittivity, both along its normal, is 31.8 mV m/N, along [111]. The largest shear coefficient of any cut is 19.2 pC/N in size, with the field along [001], and the shear in the plane normal to the field. The crystal isn't polar, so an equal pressure on all sides gives no polarisation.", "A run warned that its k-mesh is coarse for the Berry phase, since the states at two neighbouring points overlap by only 0.79. So e and the figures that follow from it may be off, by an amount that we haven't tested.", "The remaining notes are on the crystal's structure and ground state.", "The ground state's band edges weren't searched for again with spin–orbit coupling, so its gap with that may be too wide."]}, "run_times": {"this_property": ["r²SCAN+rVV10 finite-difference Γ-point phonons with their ground state (20 atoms, 5×5×5 k-mesh): 8.7 min on 16 vCPUs (Intel Xeon).", "r²SCAN DFPT permittivity and Born charges with their ground state (20 atoms, 5×5×5 k-mesh, further k-points of its own for the field's response): 95 s on 16 vCPUs (AMD EPYC).", "r²SCAN+rVV10 single point with Berry-phase polarisation, 3 runs (20 atoms, 6×6×6 k-mesh): 20 to 93 s each on 16 vCPUs (Intel Xeon), summing to 2.5 min.", "Together these used 3.4 vCPU-hours."]}}